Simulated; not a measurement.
{"formula": "Sc4Co3Ag", "space_group": "P4/mmm", "property": "relaxed structure and formation energy", "method": {"name": "r²SCAN", "program": "dft", "known_error": "On magnetic metals in our tests, it missed measured formation enthalpies by 0.08 eV per atom and volumes by 2% on average. Its competing phases and elements may have used one too. Put on one zero, their energies agreed within 0.13 meV per atom in nine of ten, but about one magnetic run in fifty ended in another state."}, "notes": ["A learned potential took the relaxation's first steps, and DFT finished it. No distortion of lower symmetry was looked for, except any that an order of spins or orbitals brings, so the crystal may be unstable against one.", "The hull is built from a list of measured and predicted phases of these elements, in the same method. Most of those were relaxed by a learned potential and then loosely by DFT, which in a few left the potential's cell as it was.", "In our tests the cohesive energies of 22 transition metals missed by 0.4 eV per atom on average, and a compound carries its elements' errors in proportion.", "The states at the Fermi level are averaged over about 0.1 eV.", "A label such as Sc1 counts that element's sites, in the structure's order.", "The formation energy is relative to hcp Sc (ferromagnetic in r²SCAN, unlike the real metal; the moments lower that metal by about 40 meV per Sc atom), ferromagnetic fcc Co (lower in r²SCAN than its usual form) and fcc Ag.", "Our list of phases has no other structure of this formula, so none was compared.", "r²SCAN puts the magnetic metals Cr, Fe and Co too low in energy beside many of their compounds, so one that has been made can seem unstable, most of all where that element is among its competing phases. In our tests, the formation energies of CoSb, Co₂P, Zr₂Co, HfCo₂, FeGe, FeSi and Cr₃Si lay about 0.1 to 0.2 eV per atom above measured ones, but those of Pt's alloys with Cr or Fe (CrPt₃, FePt, FePt₃ and Fe₃Pt) lay about as far below.", "r²SCAN can give a metal moments that are too large, or that the real one lacks, and can choose the wrong order."], "values": {"formation_energy_eV_per_atom": -0.311, "energy_above_hull_meV_per_atom": 1, "cohesive_energy_eV_per_atom": 4.46, "band_gap_eV": 0.0, "states_at_fermi_level_per_eV_per_atom": 0.39, "unenhanced_sommerfeld_coefficient_mJ_per_K2_per_mol_of_atoms": 0.92, "density_g_per_cm3": 5.78, "volume_Å3_per_atom": 16.68, "magnetic_order": "antiferromagnetic", "kind_of_order_is_decided_in_this_method": true, "net_moment_μB_per_formula_unit": 0.0, "dimensions_of_bonding": 3, "is_polar": false, "nearest_neighbours_Å": {"Sc–Co": 2.68, "Sc–Ag": 3.0}, "neighbours": {"Sc1": "8 Co (4 at 2.73 and 4 at 2.77 Å) and 6 Sc (2 at 3.11 and 4 at 3.16 Å)", "Sc2": "4 Co at 2.68 Å, 4 Ag at 3.00 Å and 5 Sc (1 at 3.11 and 4 at 3.16 Å)", "Co1": "8 Sc at 2.73 Å and 6 Co (4 at 3.16 and 2 at 3.19 Å)", "Co2": "8 Sc (4 at 2.68 and 4 at 2.77 Å) and 5 Co (4 at 3.16 and 1 at 3.19 Å)", "Ag": "8 Sc at 3.00 Å and 4 Ag at 3.16 Å"}, "shortest_distances_of_other_pairs_Å": {"Co–Ag": 3.48}, "lowest_mixture_of_other_formulas": [{"formula": "Sc3Co2Ag", "space_group": "P4/mmm", "share_of_atoms": 0.75, "formation_energy_eV_per_atom": -0.317, "structure_is_by_analogy": true}, {"formula": "ScCo", "space_group": "Pm-3m", "share_of_atoms": 0.25, "formation_energy_eV_per_atom": -0.295, "structure_is_from": "the Materials Project"}], "energy_above_that_mixture_meV_per_atom": 1}, "structure": {"cell": {"a": 3.163, "c": 13.334}, "sites": [["Sc", "2g", 0, 0, 0.1167], ["Sc", "2g", 0, 0, 0.3496], ["Co", "1c", 0.5, 0.5, 0], ["Co", "2h", 0.5, 0.5, 0.239], ["Ag", "1d", 0.5, 0.5, 0.5]], "relaxed_in": "r²SCAN", "before_relaxation": {"source": "a guess, made by putting other elements into another crystal's structure, and relaxing or resizing it with learned potentials", "space_group": "P4/mmm", "cell": {"a": 3.173, "c": 13.369}, "sites": [["Sc", "2g", 0, 0, 0.1172], ["Sc", "2g", 0, 0, 0.3504], ["Co", "1c", 0.5, 0.5, 0], ["Co", "2h", 0.5, 0.5, 0.2383], ["Ag", "1d", 0.5, 0.5, 0.5]]}}, "notes_on_the_results": {"notes": ["The relaxed crystal is itself among the listed phases, one built by analogy with a form of Sc₄Co₃Cu."]}, "run_times": {"relaxation_and_ground_state": ["The learned potential PET-OMat, first guess at the structure, which DFT may not use (8 atoms): 10 s on 4 vCPUs (AMD EPYC).", "r²SCAN single point, 2 runs (8 atoms, spin-polarised): 18 s (64 k-points) and 42 s (324 k-points, light settings) on 4 vCPUs (AMD EPYC).", "r²SCAN single point, 2 runs (16 atoms, spin-polarised, light settings): 1.7 min (216 k-points) and 1.8 min (200 k-points) on 16 vCPUs (AMD EPYC).", "r²SCAN relaxation, 3 runs (spin-polarised): from 18 s (8 atoms, 288 k-points, 6 steps) to 32 s (16 atoms, 128 k-points, 5 steps) on 16 vCPUs (AMD EPYC), summing to 79 s.", "r²SCAN single point, 9 runs: from 11 s (8 atoms, 324 k-points, light settings) to 43 s (16 atoms, 162 k-points, spin-polarised, light settings) on 4 vCPUs (AMD EPYC), summing to 3.9 min.", "r²SCAN single point, 7 runs (16 atoms, spin-polarised): from 12 s (200 k-points, light settings) to 33 s (338 k-points) on 16 vCPUs (AMD EPYC), summing to 2.4 min.", "r²SCAN single point with band energies (16 atoms, 338 k-points, bands at 120 k-points, spin-polarised): 42 s on 16 vCPUs (AMD EPYC).", "Together these used 2.4 vCPU-hours."]}}